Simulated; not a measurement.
{"formula": "TlCu2MoCl8", "space_group": "P-1", "property": "refractive index and optical absorption", "method": {"name": "r²SCAN+U+rVV10 by independent particles, moved to HSE06's gap, without excitons, local fields, phonons or spin–orbit coupling", "program": "dft", "known_error": "We have no test on magnets, and in our tests on 54 other crystals with direct gaps over 1.2 eV, it missed the refractive index measured below the gap by 3% on average."}, "notes": ["Spin–orbit coupling, which is left out, may change the gap and this spectrum.", "The onsets share the error of HSE06's gap. In our tests on 44 magnetic insulators of 3d metals, HSE06 missed the measured gap, mostly an edge of absorption, by 0.7 eV on average, and was usually too wide.", "The remaining notes are on the crystal's structure and ground state.", "r²SCAN binds monovalent Cu in halides too weakly against divalent Cu and the metal, by 0.3 to 0.5 eV for each Cu atom in our tests against measurement. So it makes the real CuCl, CuBr and CuI unstable, and halides with less Cu too stable.", "r²SCAN+U+rVV10 can choose the wrong magnetic order, or give one to a crystal that really has none."], "caution": "Some of these results are doubtful; see the notes after them.", "values": {"refractive_index_at_long_wavelengths": 2.41, "electronic_permittivity": 5.8, "refractive_index_at_589_nm": 1.85, "refractive_index_at_589_nm_by_polarisation": {"at 48° from a": 1.6, "at 38° from c": 1.85, "at 33° from b": 2.07}, "birefringence_at_long_wavelengths": 0.406, "birefringence_at_589_nm": 0.464, "abbe_number": null, "onset_of_direct_absorption_at_1_per_μm_eV": 0.87, "onset_above_band_gap_eV": 0.05, "onset_of_direct_absorption_at_10_per_μm_eV": 0.93, "direct_absorption_at_589_nm_per_μm": 4.6, "efficiency_of_an_ideal_solar_cell_0.5_μm_thick_by_direct_absorption_percent": 25.2}, "structure": {"cell": {"a": 5.988, "b": 6.436, "c": 8.193, "alpha": 73.38, "beta": 79.71, "gamma": 84.42}, "sites": [["Tl", "1a", 0, 0, 0], ["Cu", "2i", 0.4636, 0.5316, 0.8166], ["Mo", "1g", 0, 0.5, 0.5], ["Cl", "2i", 0.08, 0.52, 0.7794], ["Cl", "2i", 0.1613, 0.8373, 0.3664], ["Cl", "2i", 0.3608, 0.3097, 0.4528], ["Cl", "2i", 0.5142, 0.7672, 0.9658]], "relaxed_in": "r²SCAN+U+rVV10 (U = 2.7 eV on Mo)", "starting_structure": "a calculated one from the Alexandria database"}, "ground_state": {"method": "r²SCAN+U+rVV10", "program": "dft", "energy_above_hull_meV_per_atom": 86, "magnetic_order": "antiferromagnetic"}, "notes_on_the_results": {"notes": ["Every transition is moved up by 0.52 eV, which makes the least direct gap 0.87 eV, as in HSE06. The band gap in HSE06 is 0.82 eV, and without phonons nothing is absorbed between the two.", "The transition across r²SCAN+U+rVV10's least direct gap is weak: its Kane energy 2|p|²/m is 0.02 eV, as a mean over polarisations. No transition at that point up to 3.0 eV higher has a mean Kane energy of 1 eV. But absorption is strong just above that gap, so the transition across the least direct gap doesn't describe the edge.", "Some polarisation reaches 1 per μm at 0.87 eV, and at 1.29 eV all of them do, a spread of 0.42 eV. The first polarisation lies at 12° from c and the last nearly perpendicular to the ac plane, 75° apart.", "Up to 8 eV, the mean ε₂, smoothed by 0.1 eV, has 5 peaks, of which the lowest in energy and the most prominent are 4.5 at 1.0 eV, 3.1 at 1.6 eV, 1.4 at 2.8 eV and 4.3 at 7.4 eV.", "Light of 589 nm lies above the direct gap, so the index there is the real part of a complex one, which we haven't tested and which can change fast with the wavelength. The mean index rises by 0.4200 from 656 to 486 nm, for an Abbe number of 2.0, which doesn't count, since the crystal absorbs at or near those wavelengths.", "Sunlight (AM1.5G) offers 53.3 mA/cm² above the band gap of 0.82 eV, of which a film 500 nm thick on a mirror, with no reflection at its front, absorbs 51.3. With only the radiative loss of a perfect absorber with that gap, a film's efficiency would be 25.2%. That is as uncertain as the absorption near the edge.", "The shift exceeds the gap that it corrects, so the strength of the absorption near the edge is uncertain. Where that absorption is strong, the index is uncertain too, even at long wavelengths. In a magnet one shift for all transitions is crude, and those within an ion's own shell, which colour many such crystals, are missing. With Tl, spin–orbit coupling could lower the edge by anything from almost nothing to about 1.2 eV, and no value from this spectrum is corrected for that. If p, d or f levels of Tl form a band edge, spin–orbit coupling mixes them, which can brighten a weak or forbidden transition, though not one that parity forbids, and can shrink the spread between polarisations.", "The remaining notes are on the crystal's structure and ground state.", "The gap in r²SCAN+U+rVV10 may be too narrow, but a U on Mo or W can also open a gap in a crystal that is really a metal."]}, "run_times": {"this_property": ["HSE06 single point with band energies, 2 runs (24 atoms, 18 k-points, bands at 8 k-points, spin-polarised): 96 s to 1.8 min each on 32 vCPUs (Intel Xeon).", "PBEsol+U single point, 5 runs (24 atoms, 6 k-points, spin-polarised): 24 to 57 s each on 4 vCPUs (Intel Xeon), summing to 2.7 min.", "PBEsol+U search for the lowest filling of the orbitals (24 atoms, 6 k-points, spin-polarised, light settings): 2.3 min on 4 vCPUs (Intel Xeon).", "r²SCAN+U+rVV10 single point with independent-particle optics (24 atoms, 80 k-points, 40-point k-mesh for the optics, 240 bands, k·p interpolation between the k-points, spin-polarised): 2.1 min on 16 vCPUs (Intel Xeon).", "r²SCAN+U+rVV10 single point with independent-particle optics (24 atoms, 80 k-points, 1 k-point for the optics, 40 empty bands, spin-polarised): 2.4 min on 16 vCPUs (Intel Xeon).", "Together these used 3.3 vCPU-hours."]}}